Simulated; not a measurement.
{"material": "an amorphous solid of 57.7% PbO, 19.4% Bi₂O₃, 22.9% SiO₂ by moles", "nominal_atomic_percent": {"Bi": 13.8, "O": 57.52, "Pb": 20.54, "Si": 8.14}, "how_its_cells_were_made": "The learned potential PET-MAD-S 1.6 cooled 6 melts of about 101 atoms (starting temperature 3900 to 4400 K) at 86 to 97 K/ps, with its pressure corrected to DFT's, to 45% of their starting temperature, and then to 300 K in a few ps. VASP, in r²SCAN+rVV10 without spin, then relaxed each glass's atoms and volume at 0 K. Springs kept the hot anions from pairing. So fast a quench leaves more disorder than a real glass has, and the composition may really crystallise or unmix.", "cell": "Number 1 of 6. One cell's values scatter about the glass's.", "atoms_in_the_cell": {"Bi": 14, "O": 58, "Pb": 21, "Si": 8}, "structure": {"method": "A learned potential's quench, last relaxed in r²SCAN+rVV10 by our DFT code.", "cubic_cell_side_angstrom": 12.389, "positions_angstrom": {"Bi": [[0.12, 3.88, 10.36], [7.62, 9.02, 4.4], [3.05, 1.88, 5.22], [0.42, 12.35, 10.32], [8.42, 5.91, 5.52], [8.33, 7.88, 1.23], [11.09, 1.27, 0.51], [11.46, 10.03, 0.21], [10.95, 4.92, 1.87], [7.89, 11.37, 12.25], [11.45, 6.29, 7.56], [2.73, 11.59, 7.63], [8.93, 11.56, 6.74], [8.58, 2.51, 4.89]], "O": [[6.74, 2.97, 1.05], [2.44, 10.56, 3.8], [4.99, 9.85, 4.08], [4.41, 9.58, 11.27], [6.2, 0.28, 11.19], [4.48, 5.06, 9.33], [8.81, 11.82, 10.36], [12.03, 7.7, 5.83], [5.22, 11.13, 1.4], [11.78, 4.87, 6.08], [9.07, 2.15, 0.17], [6.52, 2.63, 4.73], [12.33, 5.83, 3.12], [6.76, 7.93, 2.81], [4.18, 2.5, 12.21], [10.84, 4.29, 8.9], [4.06, 0.04, 9.07], [0.83, 11.08, 5.81], [0.29, 6.0, 10.12], [11.2, 5.71, 12.28], [1.19, 3.51, 8.59], [9.27, 7.79, 4.91], [12.36, 8.12, 11.68], [4.87, 4.65, 4.8], [11.22, 1.34, 10.74], [11.52, 10.55, 10.54], [4.29, 7.18, 7.18], [10.21, 0.36, 7.82], [10.3, 7.1, 10.21], [7.6, 0.55, 1.7], [9.42, 9.4, 12.03], [3.16, 9.1, 5.87], [4.26, 1.38, 2.7], [10.08, 11.87, 0.69], [4.66, 2.79, 6.67], [1.56, 3.35, 5.37], [8.86, 2.62, 2.79], [2.24, 8.51, 8.25], [4.55, 9.81, 8.01], [6.78, 7.25, 5.61], [2.86, 7.02, 10.53], [1.88, 2.54, 1.07], [6.87, 4.44, 6.65], [8.52, 0.46, 5.11], [12.26, 10.94, 3.22], [5.81, 7.37, 10.49], [1.4, 0.59, 4.03], [8.97, 9.48, 2.56], [2.27, 1.25, 7.14], [6.86, 9.87, 10.27], [9.66, 6.37, 2.49], [9.27, 6.23, 7.46], [1.96, 1.63, 10.9], [3.87, 11.65, 5.79], [2.3, 4.17, 11.31], [0.36, 12.1, 12.37], [6.49, 8.79, 0.24], [10.28, 10.54, 5.55]], "Pb": [[4.27, 5.71, 11.46], [5.9, 12.3, 3.19], [2.44, 5.97, 8.6], [4.21, 11.85, 11.84], [3.44, 2.51, 8.82], [9.27, 1.39, 9.55], [9.06, 5.31, 9.62], [4.75, 9.03, 1.81], [6.08, 11.48, 8.84], [4.73, 6.85, 4.78], [12.36, 2.71, 6.85], [11.94, 9.67, 6.89], [4.66, 3.4, 2.05], [1.22, 5.55, 4.92], [6.2, 2.51, 11.23], [10.06, 11.48, 3.3], [2.3, 0.46, 1.86], [9.53, 9.61, 9.8], [6.06, 6.33, 8.4], [2.17, 9.0, 10.52], [11.22, 7.97, 3.68]], "Si": [[2.54, 2.71, 11.98], [8.06, 2.08, 1.45], [3.61, 8.66, 7.39], [5.72, 3.66, 5.79], [5.88, 8.86, 11.1], [1.04, 11.38, 4.24], [3.66, 10.3, 4.87], [11.64, 6.79, 11.13]]}}, "density": {"method": "The volume that VASP's r²SCAN+rVV10 gave after the learned potential's quench.", "known_error": "It was 4% from the measured density (root mean square) in 45 oxide glasses and dense films.", "g_per_cm3": 7.36}, "thermal_conductivity": {"method": "Calculated by the harmonic theory of Allen and Feldman, in r²SCAN+rVV10 without spin, by our plane-wave PAW DFT code. That relaxed the cell's atoms again at its volume, to 0.003 eV/Å, and found its force constants by perturbation theory, at 500 eV and Γ. They were interpolated to 4×4×4 wavevectors, with the long-ranged forces of the Born charges. A mode's diffusivity sums its couplings to the others by the heat flux, and we gave that sum's delta function a Gaussian's standard deviation of 0.76 meV, which is four spacings of the lower half of the modes. The modes have Bose–Einstein statistics, and the structure is frozen at every temperature. Anharmonicity, the long free paths of sound waves, any electrons' heat and a film's interfaces are left out.", "known_error": "It usually reads low, and it failed its check on films. For about 55 bulk oxide glasses at room temperature, it gave a median 0.8 of the measured value, and 0.65 to 1.1 for eight in ten. About a quarter of those were measured as diffusivities, which we multiplied by our own heat capacities. For 19 oxide and nitride films the median was 0.8 too, but that range was 0.5 to 1.6, and it predicted the changes between one laboratory's films no better than assuming none. In–Zn and In–Ga–Zn oxides read 0.45 to 0.75, and no oxide of Hf or Zr could be checked. Other temperatures are nearly unchecked, and the cold values can be much lower still, as Si₃N₄'s was at 100 K.", "at_300_k_w_per_m_k": 0.333, "along_x_y_and_z_at_300_k_w_per_m_k": [0.329, 0.327, 0.342], "by_temperature_w_per_m_k": {"100 K": 0.209, "150 K": 0.259, "200 K": 0.293, "250 K": 0.316, "300 K": 0.333, "400 K": 0.353, "500 K": 0.365, "600 K": 0.372}}, "dielectric_response": {"method": "Perturbation theory in r²SCAN+rVV10 by our DFT code, on a shifted 2×2×2 mesh, with the ions' part from the harmonic modes at Γ. One soft mode can dominate that part in a cell.", "known_error": "These weren't themselves checked against measurements. In 356 oxide cells both constants were a median 2% above those of a method in VASP, whose static constant erred by about 25% against measured oxides. That one was 1.6 to 1.8 times too high for five of nine films with much La or Zr, and only 0.4 to 0.6 of the four highest measured constants, those of Nb₂O₅, SrTa₂O₆, LaLuO₃ and a bismuth borate.", "electronic_dielectric_constant": 4.48, "static_dielectric_constant": 21.8, "mean_born_charges_e": {"Bi": 3.62, "O": -2.35, "Pb": 2.79, "Si": 3.4}}, "run_times": ["r²SCAN+rVV10 relaxation, perturbation theory with a field and Allen–Feldman sums in our DFT code (101 atoms): 1,045 s on 16 vCPUs (AMD EPYC)."]}